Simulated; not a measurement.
{"formula": "Zr5Ge2", "space_group": "C2/c", "property": "Bader charges", "method": {"name": "r²SCAN, with Bader's analysis of the density", "program": "our DFT code", "known_error": "In our tests on over 100 crystals, our DFT code's and VASP's mean charges of an element differed by 0.01 e in the median, and by about 0.3 e at most, in perchlorates, where our DFT code's match a calculation with all the electrons."}, "notes": ["Sites are numbered by element in the order of the structure's list, and are given only where an element's atoms differ by 0.05 e or more.", "A Bader charge is not an oxidation state: in a salt it's usually smaller, and in an alloy it also counts how the atoms share the space.", "Our own script averages the atoms' charges, and gives any maximum of the density on a bond between two like atoms of a non-metal or metalloid to those atoms.", "Electrons between the atoms, as in an electride, count as an atom's unless the density has a maximum there."], "values": {"mean_charges_e": {"Zr": 0.82, "Ge": -2.05}, "charges_of_unlike_sites_e": {"Zr1": 0.86, "Zr2": 0.95, "Zr3": 0.67}, "mean_basin_volumes_Å3": {"Zr": 19.5, "Ge": 25.1}}, "structure": {"cell": {"a": 14.441, "b": 5.586, "c": 7.359, "beta": 95.68}, "sites": [["Zr", "4e", 0, 0.1462, 0.25], ["Zr", "8f", 0.0914, 0.3615, 0.9277], ["Zr", "8f", 0.2286, 0.0821, 0.3181], ["Ge", "8f", 0.1038, 0.1731, 0.5779]], "relaxed_in": "r²SCAN", "starting_structure": "a calculated one from the Alexandria database"}, "ground_state": {"method": "r²SCAN", "program": "our DFT code", "energy_above_hull_meV_per_atom": 107, "magnetic_order": "none"}, "run_times": {"this_property": ["Our DFT code, r²SCAN single point with Bader charges (14 atoms, 320 k-points): 29 s on 16 vCPUs (AMD EPYC)."]}}